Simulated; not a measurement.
{"formula": "HoPO4", "space_group": "I4_1/amd", "property": "the electronic and static permittivities, Born charges and optical vibrations at Γ", "method": {"name": "the dielectric response, starting from the crystal as relaxed in r²SCAN0", "program": "our DFT code", "run_in": "r²SCAN0", "as_run": ["Our DFT code calculated the response to a field and the vibrations at Γ by perturbation theory in r²SCAN0, for the relaxed crystal."], "by_quantity": ["birefringence: r²SCAN0, of the electrons alone, at long wavelengths; in size", "refractive index: r²SCAN0, of the electrons alone, at long wavelengths"], "in_general": "Perturbation theory gives the electronic permittivity and, except in most magnets, the Born charges. Where it can't take the ground state's functional, another stands in. Harmonic vibrations give the ions' part. Against measurements, r²SCAN's electronic permittivity was typically 5% off (HSE06's 2%), at worst 31% high or 66% low, and the top frequency 3%. Across 120 crystals, r²SCAN's static permittivity was typically 4% off below 20, and 21% above. Our DFT code gives the electrons' response and force constants. A repeat uses VASP. Our own scripts take slopes where runs give only forces or Berry phases, impose symmetry and sum rules, find the modes, and apply Gonze and Lee's formulas.", "caveats": ["Our PAW files hold the 4f electrons of Ho in the core, as those of a trivalent ion, so its 4f moments and levels are left out unless a method treats that shell by name."]}, "notes": ["Our DFT code calculated the response to a field and the vibrations at Γ by perturbation theory in r²SCAN0, for the relaxed crystal."], "values": {"electronic_permittivity": 2.93, "static_permittivity": 8.0, "refractive_index": 1.713, "birefringence": 0.086, "lowest_optical_vibration_at_Γ_in_cm⁻¹": 123, "highest_vibration_at_Γ_without_the_longitudinal_shift_in_cm⁻¹": 1103, "highest_vibration_at_Γ_with_the_longitudinal_shift_in_cm⁻¹": 1233}, "structure": {"origin_choice": 2, "cell": {"a": 6.83, "c": 5.967}, "sites": [["Ho", "4a", 0, 0.75, 0.125], ["P", "4b", 0, 0.25, 0.375], ["O", "16h", 0, 0.0749, 0.2151]], "relaxed_in": "r²SCAN0", "starting_structure": "a measured one from the Crystallography Open Database"}, "notes_on_the_results": {"notes": ["Electronic permittivity ε∞, with the ions held: 2.83 in the plane of a and b and 3.13 along c, with a mean of 2.93. Well below the gap and above the vibrations, the mean gives a refractive index of 1.713, and the birefringence is 0.086, with the higher index for a field along c.", "Born charges in e, as means over directions: Ho +3.88, P +3.74 (principal values +3.43, +3.43 and +4.35), O −1.91 (principal values −2.86, −1.79 and −1.07).", "Static permittivity, with the ions free and the cell held: 7.61 in the plane of a and b and 8.63 along c, with a mean of 7.95. Of the 5.02 that the ions add to the mean, 2.39 comes from the vibration at 207 cm⁻¹ (kinetic energy 48% O, 35% Ho and 17% P), 1.47 from that at 275 cm⁻¹ (54% O, 35% Ho and 11% P) and 0.48 from that at 1031 cm⁻¹ (59% O and 41% P). The polar vibrations' mean frequency, weighted by what each adds and taken over inverse squares, is 253 cm⁻¹.", "Optical vibrations at Γ, without the longitudinal shift, run from 123 to 1103 cm⁻¹, and number 33. The lowest one's kinetic energy is 100% O, and the highest one's 60% O and 40% P. With the field that a long polar wave brings, the highest frequency in any direction is 1233 cm⁻¹, and that vibration's kinetic energy is 53% O and 47% P."]}, "run_times": {"this_calculation": ["Our DFT code, r²SCAN0 DFPT Γ-point phonons with their ground state (12 atoms, 4×4×4 k-mesh): 4.9 min on 16 vCPUs (AMD EPYC).", "Our DFT code, r²SCAN0 single point (12 atoms, 3×3×3 k-mesh): 9 s on 16 vCPUs (AMD EPYC).", "Our DFT code, r²SCAN0 DFPT permittivity and Born charges with their ground state (12 atoms, 3×3×3 k-mesh): 74 s on 16 vCPUs (AMD EPYC).", "Together these used 1.7 vCPU-hours."]}}